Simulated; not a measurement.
{"formula": "LaPtAl5", "space_group": "P4/mmm", "property": "Bader charges", "method": {"name": "r²SCAN, with Bader's analysis of the density", "program": "our DFT code", "known_error": "In our tests on over 100 crystals, our DFT code's and VASP's mean charges of an element differed by 0.01 e in the median, and by about 0.3 e at most, in perchlorates, where our DFT code's match a calculation with all the electrons."}, "notes": ["Sites are numbered by element in the order of the structure's list, and are given only where an element's atoms differ by 0.05 e or more.", "A Bader charge is not an oxidation state: in a salt it's usually smaller, and in an alloy it also counts how the atoms share the space.", "Our own script averages the atoms' charges, and gives any maximum of the density on a bond between two like atoms of a non-metal or metalloid to those atoms.", "Electrons between the atoms, as in an electride, count as an atom's unless the density has a maximum there.", "The values leave out spin–orbit coupling."], "structure": {"cell": {"a": 4.386, "c": 7.088}, "sites": [["La", "1a", 0, 0, 0], ["Pt", "1b", 0, 0, 0.5], ["Al", "1c", 0.5, 0.5, 0], ["Al", "4i", 0, 0.5, 0.3069]], "relaxed_in": "r²SCAN", "starting_structure": "a calculated one from the Alexandria database"}, "values": {"mean_charges_e": {"La": 0.92, "Pt": -4.48, "Al": 0.71}, "charges_of_unlike_sites_e": {"Al1": -0.26, "Al2": 0.96}, "mean_basin_volumes_Å3": {"La": 21.5, "Pt": 40.4, "Al": 14.9}}, "ground_state": {"method": "r²SCAN", "program": "our DFT code", "energy_above_hull_meV_per_atom": 118, "magnetic_order": "none"}, "run_times": {"this_property": ["Our DFT code, r²SCAN single point with Bader charges (7 atoms, 640 k-points): 23 s on 4 vCPUs (Intel Xeon)."]}}